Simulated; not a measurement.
{"defect": "interstitial H", "place": "4.2 Å from the electrode's outer plane at interface 1, in the amorphous HfO₂", "stack": "amorphous HfO₂ between Ru(0001) electrodes", "series": ["Interstitial H, in a stack of amorphous HfO₂ between Ru(0001) electrodes, by its depth"], "model": "The clean cell has 204 atoms and an area of 95 Å², with sides of 9.8 and 9.8 Å. It repeats the electrode and the oxide with no vacuum, so it's a shorted capacitor with two interfaces, whose outer planes of metal are 19.0 Å apart. The electrode is 5 atomic planes of hcp Ru(0001). It has r²SCAN's lattice. The oxide has its exact formula, with no further oxygen for the electrode. So thin a glass lies partly in layers along the electrodes. The learned potential PET-MAD melted the oxide and cooled it over 19 ps to its bulk's density, with springs that kept the electrode whole and the layers from mixing. r²SCAN took the lowest of 2 such stacks, tried 14 local disturbances on it (none of the last round lowered it by over 0.06 eV), and relaxed its atoms and period. It is one model, and a real interface has many structures. A barrier comes from a straight line through the oxide's inner potentials, extended towards the metal, though in a glass they can bend. ", "method": "Plane-wave PAW DFT, with waves that fade out about a cutoff of 510 eV and end at 561, a shifted 2×2×1 k-mesh and 0.2 eV of Gaussian smearing, extrapolated to none. The meta-GGA r²SCAN and the screened hybrid HSE06 each relaxed all the atoms, and the meta-GGA LAK is a single point on r²SCAN's structures. Each functional's last run had a search for lower electronic states, and a free spin unless a note says otherwise. A hybrid gives the oxide the widest gap of these, and is the least suited to the metal. The learned potential PET-MAD relaxed 26 starts at this site. r²SCAN relaxed 3 of the resulting forms, and then the lowest with its ions moved as for a higher and a lower charge. HSE06 began from r²SCAN's lowest, from any near rival of another charge, and with those moves if a level lay near the Fermi level. Before r²SCAN's lowest form was chosen, another learned potential relaxed 64 distortions of the best so far, and r²SCAN relaxed 2 of the new forms that it gave. The lattice is the clean stack's. Every formation energy includes r²SCAN's step to a 4×4×1 mesh, which is −0.00 eV. The oxide's band edges are its bulk's in the same functional, lined up by the potential at its inner atoms. A glass's lie in the tails of its bands. The cell is neutral, so any charge on the defect comes from the electrodes, whose Fermi level sets it. Every value is for this cell's 10.5 × 10¹³ defects per cm², with no correction to a lone defect. Inside the oxide that density favours smaller charges, lowers a positive defect's levels and raises a negative one's. No value has vibrations or temperature.", "known_errors": "Against 10 measured barriers for electrons, in stacks with stoichiometric interfaces, HSE06 was 1.34 eV off on average (42% of their size), mostly too low. That failed our check, as it did no better between like cases than predicting no change. Against 8 measured barriers for electrons, in stacks with oxidised interfaces, HSE06 was 0.80 eV off on average (25% of their size), mostly too low. That failed our check, as it did no better between like cases than predicting no change. A defect's shift of the barrier had the measured sign in 9 of 9 cases in HSE06, as a median over sites, though 7 of those medians were under 0.1 eV. No formation energy or size of a shift was checked. Where this model's barriers differ from a real gate's, a defect inside the oxide can take another charge there, and its energy differs by about its charge times that. In r²SCAN, doubling the cell's area (at one k-point) lowered the formation energies of charged defects inside the oxide by 0.07 to 0.21 eV in HfO₂ (four cases, averaging 3.5% of their mean size) and by 0.4 to 0.5 eV in SiO₂ (three, 23%). It moved two in amorphous Al₂O₃ by −0.1 and +0.7 eV, the second of which had rebuilt the small cell's glass, and two at an interface by up to 0.06 eV. A harder search, from other random starts, agreed within 0.02 eV in 22 of 23 sampled cases, and lowered one O vacancy in a glass by 1.4 eV (23%). Both used only PET-MAD. Further starts from another learned potential lowered 5 of 50 cases by over 0.1 eV, by a median of 0.4 eV (19%) and up to 4.8, and the method says whether this case had those. No search annealed, so a lower form can still be missed, above all in a glass.", "notes": ["In HSE06 charge +1 is only 0.05 eV higher.", "In LAK charge +1 is only 0.06 eV higher.", "In r²SCAN charge +1 is only 0.03 eV higher.", "With a free spin HSE06 makes a false magnet of this electrode (0.26 μB on its average atom), so its values here have no spin.", "Only places within 3 to 4 Å of one void were tried, and in a glass a search from 1 Å away has ended half an eV apart."], "conventions": "A formation energy exchanges atoms with H₂ molecules. Edges and peaks count from the Fermi level, and the near atoms' places from the defect, with z rising through the oxide from interface 1 to 2. The barrier runs from the Fermi level to the oxide's conduction edge, and HSE06's is for its own relaxed stack. The bands' shift fades towards a far electrode because the two are shorted. The barrier's shift follows that of the bands back to the nearer interface, and a positive one raises the electrode's effective work function. A peak is one in the density of Kohn–Sham states on the oxide's atoms near the defect, between −5 and +2.8 eV, and isn't a charge transition level. An orbital of both spins that lay wholly on those atoms would count as two states.", "formation_energy_eV": {"HSE06": -0.22, "LAK": -0.02, "r²SCAN": -0.05}, "other_charge_states_found_eV_higher": {"HSE06": {"+1": 0.05}, "LAK": {"+1": 0.06}, "r²SCAN": {"+1": 0.03}}, "electron_barrier_of_the_clean_interface_eV": {"HSE06": 2.27, "LAK": 1.93, "r²SCAN": 1.87}, "shift_of_that_barrier_eV": {"HSE06": -0.35, "LAK": -0.33, "r²SCAN": -0.32}, "agreement_of_the_functionals": {"formation_energy": "within 0.05 eV of zero in some, with a spread of 0.20 eV", "shift_of_the_barrier": "the same sign in all, with a spread of 0.03 eV, or 9% of its mean size"}, "relaxed_structure": {"HSE06": {"bonds_angstrom": {"H205": {"O204": 0.97}}, "largest_move_of_a_host_atom_angstrom": {"within 5 Å": 0.27, "beyond": 0.06}, "near_atoms_angstrom": {"H205": [0.0, 0.0, 0.0], "O204": [-0.18, 0.18, 0.93], "O125": [0.59, 2.05, -0.85], "Hf94": [0.85, 2.06, 1.25], "Hf93": [-2.22, -0.47, 1.25], "O155": [-2.34, -0.75, -0.89], "O201": [2.74, -1.11, 0.83], "O132": [0.05, -2.58, -1.96], "O196": [-2.94, 1.34, 0.42], "O183": [2.32, 0.65, -2.21], "O152": [-1.95, -2.59, 0.85], "O104": [0.86, -3.14, 0.9], "O89": [-1.06, 3.19, 0.69], "O147": [2.79, 2.06, 0.49], "Hf108": [-1.94, -2.7, -1.34], "O116": [2.08, 1.04, 2.73], "Hf77": [3.26, -0.83, -1.26]}}, "r²SCAN": {"bonds_angstrom": {"H205": {"O204": 0.97}}, "largest_move_of_a_host_atom_angstrom": {"within 5 Å": 0.25, "beyond": 0.07}}}, "other_minima_without_the_electronic_search": {"HSE06": [{"eV_higher": 0.05, "bonded_to": "one O"}, {"eV_higher": 0.24, "bonded_to": "one O"}], "r²SCAN": [{"eV_higher": 0.03, "bonded_to": "one O"}, {"eV_higher": 0.23, "bonded_to": "one O"}, {"eV_higher": 0.29, "bonded_to": "two Hf"}]}, "electrons": {"HSE06": {"oxide_edges_nearest_the_defect_in_the_clean_stack_eV": {"valence": -3.23, "conduction": 2.32}, "those_edges_as_the_layer_of_defects_shifts_them_eV": {"valence": -3.48, "conduction": 2.08}, "peaks_that_it_adds_in_that_gap": "none found", "bader_electrons_gained_by_the_electrode": 0.39, "bader_charges": {"H205": 0.6, "O204": -1.31}, "their_changes_from_the_clean_stack": {"O204": 0.0}, "shift_of_the_oxide's_bands_eV_by_distance_from_that_interface": {"5 Å": -0.24, "8 Å": -0.21, "11 Å": -0.16, "13 Å": -0.11, "15 Å": -0.06}}, "LAK": {"oxide_edges_nearest_the_defect_in_the_clean_stack_eV": {"valence": -2.61, "conduction": 1.97}, "those_edges_as_the_layer_of_defects_shifts_them_eV": {"valence": -2.83, "conduction": 1.75}, "peaks_that_it_adds_in_that_gap": "none found", "bader_electrons_gained_by_the_electrode": 0.43, "bader_charges": {"H205": 0.59, "O204": -1.31}, "their_changes_from_the_clean_stack": {"O204": 0.0}, "spin_on_the_near_atoms_muB": 0.0, "shift_of_the_oxide's_bands_eV_by_distance_from_that_interface": {"5 Å": -0.22, "8 Å": -0.2, "11 Å": -0.16, "13 Å": -0.1, "15 Å": -0.05}}, "r²SCAN": {"oxide_edges_nearest_the_defect_in_the_clean_stack_eV": {"valence": -2.53, "conduction": 1.91}, "those_edges_as_the_layer_of_defects_shifts_them_eV": {"valence": -2.75, "conduction": 1.7}, "peaks_that_it_adds_in_that_gap": "none found", "bader_electrons_gained_by_the_electrode": 0.39, "bader_charges": {"H205": 0.59, "O204": -1.3}, "their_changes_from_the_clean_stack": {"O204": -0.01}, "spin_on_the_near_atoms_muB": 0.0, "shift_of_the_oxide's_bands_eV_by_distance_from_that_interface": {"5 Å": -0.21, "8 Å": -0.19, "11 Å": -0.15, "13 Å": -0.1, "15 Å": -0.05}}}, "run_times": ["search of the defect's forms with the learned potential PET-MAD (205 atoms): 373 s on 16 vCPUs (AMD EPYC).", "relaxation with r²SCAN, 8 runs (204 to 205 atoms): 102 to 1,706 s each on 16 vCPUs (AMD EPYC, AMD EPYC 9755, Intel Xeon 6975P-C).", "single point with r²SCAN, 6 runs (204 to 205 atoms): 393 to 2,099 s each on 16 vCPUs (AMD EPYC, AMD EPYC 9755, Intel Xeon 6975P-C).", "relaxations with a learned potential, and not DFT (205 atoms): 11 s on one shared H100.", "single point with HSE06, 3 runs (204 atoms): 61 to 1,235 s each on one H200.", "relaxation with HSE06 (204 atoms): 37 s on one H100.", "relaxation with HSE06, 3 runs (205 atoms): 692 to 1,154 s each on 32 vCPUs (AMD EPYC, Intel Xeon).", "single point with HSE06, 3 runs (205 atoms): 1,894 to 2,296 s each on 32 vCPUs (AMD EPYC).", "single point with LAK, 4 runs (204 to 205 atoms): 3,622 to 7,268 s each on 16 vCPUs (AMD EPYC, Intel Xeon)."]}